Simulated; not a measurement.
{"formula": "BaCaZrSnO6", "space_group": "F-43m", "property": "relaxed structure and formation energy", "method": {"name": "r²SCAN", "program": "dft", "known_error": "On oxides and halides in our tests, it missed measured formation enthalpies by 0.07 eV per atom and volumes by 1% on average. Its competing phases and elements may have used any of our builds. Put on one zero, their energies agreed within 0.13 meV per atom in nine of ten, but about one magnetic run in fifty ended in another state."}, "notes": ["A learned potential took the relaxation's first steps, and DFT finished it. No distortion of lower symmetry was looked for, except any that an order of spins or orbitals brings, so the crystal may be unstable against one.", "The values with spin–orbit coupling rest on a further run, with no atom moved. All the others leave it out.", "The hull is built from a list of measured and predicted phases of these elements, in the same method. Most of those were relaxed by a learned potential and then loosely by DFT, which in a few left the potential's cell as it was.", "In our tests the cohesive energies of 22 transition metals missed by 0.4 eV per atom on average, and a compound carries its elements' errors in proportion.", "Our list of phases has no other structure of this formula, so none was compared.", "The relaxed crystal is itself among the listed phases, one from the Materials Project.", "The gap in r²SCAN is typically 20 to 30% too narrow, by our tests."], "values": {"formation_energy_eV_per_atom": -2.961, "energy_above_hull_meV_per_atom": 93, "cohesive_energy_eV_per_atom": 5.97, "band_gap_eV": 4.82, "gap_is_direct": true, "least_direct_gap_eV": 4.82, "density_g_per_cm3": 5.75, "volume_Å3_per_atom": 13.95, "magnetic_order": "none", "formation_energy_with_spin_orbit_eV_per_atom": -2.959, "band_gap_with_spin_orbit_eV": 4.82, "least_direct_gap_with_spin_orbit_eV": 4.82, "dimensions_of_bonding": 3, "is_polar": false, "nearest_neighbours_Å": {"Sn–O": 2.04, "Zr–O": 2.07, "Ba–O": 2.91, "Ca–O": 2.91}, "neighbours": {"Ba": "12 O at 2.91 Å [BaO₁₂ cuboctahedron]", "Ca": "12 O at 2.91 Å [CaO₁₂ cuboctahedron]", "Zr": "6 O at 2.07 Å [ZrO₆ octahedron]", "Sn": "6 O at 2.04 Å [SnO₆ octahedron]", "O": "1 Sn at 2.04 Å, 1 Zr at 2.07 Å (Sn–O–Zr 180°), 2 Ca at 2.91 Å and 2 Ba at 2.91 Å"}, "shortest_distances_of_other_pairs_Å": {"Ba–Zr": 3.57, "Ba–Sn": 3.57, "Ca–Zr": 3.57, "Ca–Sn": 3.57}, "lowest_mixture_of_other_formulas": [{"formula": "Ba2ZrSnO6", "space_group": "Fm-3m", "share_of_atoms": 0.5, "formation_energy_eV_per_atom": -3.055, "structure_is_from": "the Materials Project"}, {"formula": "Ca2ZrSnO6", "space_group": "P2_1/c", "share_of_atoms": 0.5, "formation_energy_eV_per_atom": -3.054, "structure_is_from": "our own calculations"}], "energy_above_that_mixture_meV_per_atom": 93}, "structure": {"cell": {"a": 8.233}, "sites": [["Ba", "4a", 0, 0, 0], ["Ca", "4b", 0.5, 0.5, 0.5], ["Zr", "4c", 0.25, 0.25, 0.25], ["Sn", "4d", 0.75, 0.75, 0.75], ["O", "24g", 0.5018, 0.25, 0.25]], "relaxed_in": "r²SCAN", "before_relaxation": {"source": "a calculated one from the Alexandria database", "space_group": "F-43m", "cell": {"a": 8.335}, "sites": [["Ba", "4a", 0, 0, 0], ["Ca", "4b", 0.5, 0.5, 0.5], ["Zr", "4c", 0.25, 0.25, 0.25], ["Sn", "4d", 0.75, 0.75, 0.75], ["O", "24g", 0.5016, 0.25, 0.25]]}}, "notes_on_the_results": {"notes": ["Through its 12 O, Ba shares faces with 6 Ca, 4 Zr and 4 Sn, and corners with 12 Ba. Through its 12 O, Ca shares faces with 6 Ba, 4 Zr and 4 Sn, and corners with 12 Ca. Through its 6 O, Zr shares faces with 4 Ba and 4 Ca, and corners with 6 Sn. Through its 6 O, Sn shares faces with 4 Ba and 4 Ca, and corners with 6 Zr.", "The formation energy is relative to bcc Ba, fcc Ca, ω-Zr (lower in r²SCAN than its usual form), grey Sn and O₂ molecules.", "No moments survive from a start with parallel spins.", "The band gap is direct, at Γ."]}, "run_times": {"relaxation_and_ground_state": ["The learned potential PET-MAD, first guess at the structure, which DFT may not use (10 atoms): 11 s on 4 vCPUs (AMD EPYC).", "r²SCAN single point, 3 runs (10 atoms): from 6 s (4×4×4 k-mesh) to 10 s (4×4×4 k-mesh, spin-polarised) on 4 vCPUs (AMD EPYC), summing to 25 s.", "r²SCAN relaxation (10 atoms, 4×4×4 k-mesh, 5 steps): 10 s on 4 vCPUs (AMD EPYC).", "r²SCAN single point with band energies, 2 runs (10 atoms, 4×4×4 k-mesh): 7 s (bands at 2 k-points) and 13 s (bands at 32 k-points) on 4 vCPUs (AMD EPYC).", "r²SCAN+SOC single point with band energies (10 atoms, 4×4×4 k-mesh, bands at 7 k-points): 13 s on 4 vCPUs (AMD EPYC).", "Together these used 5.3 vCPU-minutes."]}}